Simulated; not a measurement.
{"subject": "a clean grain boundary", "material": "Ga2O3 (β phase)", "boundary": "(101) twin boundary", "method": "Plane-wave PAW DFT in our DFT code, at 0 K, without vibrations or spin–orbit coupling. The cell is a periodic bicrystal of 130 atoms, with two equivalent boundaries about 15 Å apart. r²SCAN relaxed its atoms (to 0.01 eV/Å, from a shaken start in place of the program's test for saddles) and its third vector, with the other two held at r²SCAN's bulk lattice. The boundary's energy is the bicrystal's excess over the perfect crystal, on the same k-points in the plane. The work of separation is the energy to part one boundary into two faces in the same repeat, so it has no plastic work and no larger reconstruction. The faces are as the cut leaves them, and may keep part of the boundary. They may also be rough, or rebuild within that repeat as they relax. r²SCAN relaxed the faces on a coarser mesh, and their energy is on the bicrystal's. The values in HSE06 and PBEsol are single points on r²SCAN's structures, scaled evenly to each method's own bulk volume. The bicrystal's mesh has 10 k-points (6 in HSE06), a Gaussian smearing of 0.01 eV is extrapolated to none, and the smooth cutoff's middle is 540 eV in r²SCAN, 510 eV in HSE06 and 510 eV in PBEsol. The search for lower electronic states was on for these energies.", "search": "Potentials only proposed the structures. 2,454 trials, many with annealing, varied the grains' slide and the boundary's number of atoms, in one coincidence cell alone, at the crystal's own composition. Most ran on the learned potential NEP89, and the learned potential PET-MAD ranked the best. The first two searches, which were independent, ended on the same energy. No other form came close on the potential, and r²SCAN relaxed this one. The cut is the weakest that the potential found in 559 trials, in the boundary's own repeat and a larger one. It tried flat and wavy cuts, and others from annealing which side each atom goes to, on a fitted count of broken bonds.", "lab_check": "Too few measurements could be compared to pass or fail our energies of oxides' boundaries. The mean error of r²SCAN was 0.83 J/m² for 2 loosely measured polycrystals, MgO and Al₂O₃ (45% of their size). Two or three ordered boundaries stood for each.", "our_tests": "These are of samples from all our crystals. Of 62 boundaries searched again, about three times as long and from other seeds, 4 fell by 3 to 5% in energy and no other by over 1%. In 30, grains 1.7 times as thick changed the energy by 1.3% on average (at most 6.5%), and the excess volume by 0.03 Å (10% of its mean). Relaxing 13 again, with no symmetry and the program's own tolerances and test for saddles, left 12 within 0.5%, while one grain of the other transformed. On six, VASP's r²SCAN was within 3% of our DFT code's in the work of separation, and in the energy within 4%, or 0.003 J/m² for a twin of 0.02.", "doubts": ["Its work of separation is an upper bound, as a larger repeat or a further search may find a weaker cut."], "geometry": {"relation": "The upper grain is the lower one turned by 180° about the boundary's normal.", "disorientation_deg": 180, "lower_grain's_directions": {"x": "[010]", "y": "[-101]"}, "r²SCAN_lattice_constants_A": [12.257, 3.04, 5.809], "r²SCAN_beta_deg": 103.8, "space_group": "C2/m", "in_series": ["twins by 180° about the boundary's normal"]}, "boundary_energy_J_m2": {"r²SCAN": 0.274, "HSE06": 0.27, "PBEsol": 0.252}, "work_of_separation_J_m2": {"r²SCAN": 2.76, "HSE06": 2.36, "PBEsol": 2.41}, "agreement": "The methods agree on the sign of the boundary's energy, and span 8% of r²SCAN's value. The methods agree on the sign of the work of separation, and span 14% of r²SCAN's value.", "r²SCAN_plain_faces": {"about": "r²SCAN relaxed the perfect crystal's slab, 14 Å thick or more and in its smallest repeat, at the flat cut on this plane that the potential found weakest. Where the grains' planes differ, it's the mean of their two slabs. Those faces may be polar, and then lie far above the reconstructed ones that a real crystal would have. The work to those faces is the work of that cleaving less the boundary's energy. ", "work_of_cleaving_the_perfect_crystal_J_m2": 3.35, "work_of_separation_to_those_faces_J_m2": 3.08}, "r²SCAN_form": {"about": "A bond joins unlike atoms within 2.6 Å, so any between like atoms go uncounted. An atom is disturbed if its nearest shells, of twelve or more atoms, lie, as a root mean square, over a tenth of the shortest bond from their places in either grain. A hole's radius is the distance from its middle to the nearest nucleus. Counts are for one boundary.", "excess_volume_A3_per_A2": 0.02, "repeat_in_coincidence_cells": 1, "repeat's_area_A2": 44.9, "the_boundary's_plane_is": "no mirror or glide plane", "disturbed_atoms_per_nm2": 51.3, "net_bonds_missing_per_nm2": 0.0, "bonds_cut_in_separation_per_nm2": 17.8, "shortest_distances_A": {"bicrystal": {"Ga–Ga": 3.04, "Ga–O": 1.81, "O–O": 2.56}, "bulk": {"Ga–Ga": 3.04, "Ga–O": 1.83, "O–O": 2.62}}, "roomiest_hole's_radius_A": {"bicrystal": 1.97, "bulk": 1.92}}, "r²SCAN_sites": {"about": "The 12 most disturbed of the boundary's unlike sites, and then the bulk's. The bulk's charges and moments are each element's mean.", "columns": ["element", "height_over_the_boundary_A", "in_each_repeat", "bonds", "shortest_bond_A", "mean_bond_A", "voronoi_volume_A3", "bader_charge_e"], "rows": [["O", -0.94, 1, 3, 1.85, 1.95, 12.5, -1.34], ["O", 1.01, 1, 3, 1.85, 1.95, 12.5, -1.34], ["O", -1.36, 1, 3, 1.84, 1.88, 11.6, -1.34], ["O", 1.44, 1, 3, 1.84, 1.89, 11.7, -1.34], ["O", -1.02, 1, 3, 1.86, 1.87, 12.5, -1.32], ["O", 1.11, 1, 3, 1.86, 1.87, 12.5, -1.32], ["Ga", -2.78, 1, 4, 1.84, 1.85, 10.1, 1.95], ["Ga", 2.85, 1, 4, 1.84, 1.85, 10.0, 1.95], ["Ga", -2.3, 1, 6, 1.91, 1.98, 7.9, 2.04], ["Ga", 2.38, 1, 6, 1.91, 1.98, 7.9, 2.04], ["Ga", 0.66, 1, 4, 1.81, 1.84, 9.6, 1.98], ["Ga", -0.57, 1, 4, 1.81, 1.84, 9.5, 1.98], ["Ga", "bulk", null, 4, 1.83, 1.84, 9.9, 1.99], ["Ga", "bulk", null, 6, 1.94, 2.0, 8.1, 1.99], ["O", "bulk", null, 3, 1.83, 1.91, 12.2, -1.33], ["O", "bulk", null, 4, 1.87, 2.01, 10.8, -1.33], ["O", "bulk", null, 3, 1.84, 1.87, 11.5, -1.33]]}, "band_edges_eV": {"about": "The bicrystal's levels are of its sampled k-points alone, which can miss their extremes by tenths of an eV, and a level within about 0.05 eV of an edge can't be told from it. The grains' edges are the perfect crystal's, aligned by the potentials at the atoms in their middles, and where the grains differ, the edge nearer to midgap is taken, and their offset alone narrows the cell's gap. A level beyond its edge, or a gap wider than the crystal's, comes from that sampling or the thin grains, and means only that no level was found in the gap there.", "r²SCAN": {"gap": 2.9, "the_perfect_crystal's_gap": 3.02, "highest_filled_level_over_the_valence_edge": 0.05, "lowest_empty_level_over_the_conduction_edge": -0.06}, "HSE06": {"gap": 4.04, "the_perfect_crystal's_gap": 4.19, "highest_filled_level_over_the_valence_edge": 0.08, "lowest_empty_level_over_the_conduction_edge": -0.07}, "PBEsol": {"gap": 2.13, "the_perfect_crystal's_gap": 2.23, "highest_filled_level_over_the_valence_edge": 0.04, "lowest_empty_level_over_the_conduction_edge": -0.05}}, "r²SCAN_structure": {"about": "The relaxed bicrystal, in Cartesian Å. One boundary lies at z = 15.24, and the other at about 1.", "cell": [[3.04, 0.0, 0.0], [0.0, 14.763, 0.0], [1.52, 5.647, 30.484]], "atoms": ["O 1.52 2.99 0.13", "O 3.04 0.37 0.14", "O 3.04 5.88 0.24", "Ga 1.52 11.22 0.59", "Ga 1.52 6.88 1.07", "Ga 1.52 14.28 1.35", "Ga 1.52 3.84 1.81", "O 3.04 13.29 2.18", "O 1.52 10.37 2.26", "O 3.04 7.73 2.27", "O 3.04 3.15 2.51", "O 1.52 5.57 2.52", "O 1.52 0.86 2.60", "Ga 3.04 9.49 2.89", "Ga 3.04 1.53 3.55", "Ga 3.04 6.32 3.71", "Ga 3.04 13.12 4.02", "O 1.52 12.24 4.57", "O 1.52 7.12 4.62", "O 3.04 9.83 4.70", "O 1.52 2.22 4.78", "O 3.04 4.74 4.83", "O 3.04 14.79 4.87", "Ga 1.52 3.93 5.48", "Ga 1.52 10.60 5.64", "Ga 1.52 15.48 6.09", "Ga 1.52 7.35 6.44", "O 3.04 11.28 6.88", "O 1.52 13.80 7.02", "O 3.04 1.48 7.03", "O 1.52 9.11 7.04", "O 3.04 6.56 7.12", "O 1.52 4.16 7.30", "Ga 3.04 12.99 7.65", "Ga 3.04 4.95 8.23", "Ga 3.04 9.81 8.26", "Ga 3.04 1.77 8.84", "O 1.52 10.60 9.18", "O 3.04 8.20 9.36", "O 1.52 5.65 9.45", "O 3.04 13.28 9.45", "O 1.52 15.73 9.46", "O 3.04 3.48 9.61", "Ga 1.52 7.42 10.04", "Ga 1.52 14.05 10.39", "Ga 1.52 4.16 10.85", "Ga 1.52 10.83 11.00", "O 3.04 14.73 11.62", "O 3.04 10.02 11.65", "O 1.52 12.54 11.70", "O 3.04 4.94 11.79", "O 1.52 7.64 11.86", "O 1.52 2.53 11.91", "Ga 3.04 16.41 12.46", "Ga 3.04 8.44 12.77", "Ga 3.04 13.24 12.94", "Ga 3.04 5.27 13.59", "O 1.52 13.90 13.88", "O 1.52 9.19 13.97", "O 3.04 11.61 13.97", "O 3.04 7.03 14.21", "O 1.52 4.40 14.22", "O 3.04 16.24 14.31", "Ga 1.52 10.93 14.67", "Ga 1.52 15.25 15.13", "Ga 1.52 7.88 15.41", "Ga 1.52 3.54 15.90", "O 3.04 8.88 16.25", "O 3.04 14.39 16.34", "O 1.52 11.77 16.35", "O 1.52 16.56 16.57", "O 3.04 4.25 16.59", "O 1.52 6.55 16.68", "Ga 3.04 12.64 16.99", "Ga 3.04 5.88 17.62", "Ga 3.04 15.80 17.77", "Ga 3.04 9.04 18.09", "O 1.52 14.99 18.67", "O 1.52 9.90 18.67", "O 3.04 12.30 18.80", "O 3.04 17.40 18.85", "O 1.52 5.18 18.85", "O 3.04 7.37 18.95", "Ga 1.52 18.21 19.48", "Ga 1.52 11.52 19.75", "Ga 1.52 6.70 20.17", "Ga 1.52 14.75 20.49", "O 3.04 10.84 21.00", "O 3.04 5.94 21.11", "O 1.52 13.00 21.13", "O 3.04 15.55 21.14", "O 1.52 8.35 21.18", "O 1.52 17.97 21.29", "Ga 3.04 9.15 21.82", "Ga 3.04 17.19 22.20", "Ga 3.04 12.30 22.37", "Ga 3.04 5.67 22.91", "O 1.52 11.51 23.31", "O 3.04 13.93 23.40", "O 1.52 16.49 23.41", "O 3.04 18.68 23.56", "O 1.52 6.48 23.57", "O 3.04 8.90 23.65", "Ga 1.52 14.74 24.05", "Ga 1.52 8.11 24.60", "Ga 1.52 17.98 24.77", "Ga 1.52 11.26 25.14", "O 3.04 17.21 25.68", "O 3.04 12.06 25.78", "O 1.52 4.86 25.83", "O 3.04 7.41 25.84", "O 1.52 14.47 25.86", "O 1.52 9.57 25.97", "Ga 3.04 5.66 26.48", "Ga 3.04 13.71 26.79", "Ga 3.04 8.89 27.22", "Ga 3.04 16.96 27.49", "O 1.52 13.04 28.01", "O 1.52 17.78 28.12", "O 3.04 15.23 28.12", "O 1.52 8.11 28.17", "O 3.04 10.51 28.30", "O 3.04 5.42 28.30", "Ga 1.52 11.37 28.88", "Ga 1.52 19.38 29.20", "Ga 1.52 14.53 29.35", "Ga 1.52 7.77 29.98", "O 3.04 13.86 30.29", "O 1.52 16.16 30.38", "O 3.04 18.61 30.39"]}, "run_times": ["search for the boundary's low forms, on the learned potential NEP89 (in LAMMPS) and the learned potential PET-MAD, 2 runs: 712 to 1,390 s each on 16 vCPUs (Intel Xeon).", "r²SCAN relaxation of the bulk, in our DFT code (10 atoms): 30 s on 16 vCPUs (AMD EPYC).", "r²SCAN relaxation of one form of the boundary, with single points of it and of the perfect crystal, in our DFT code (130 atoms): 111 s on 16 vCPUs (Intel Xeon).", "r²SCAN single points of the bicrystal and the perfect crystal, in our DFT code (130 atoms): 226 s on 16 vCPUs (Intel Xeon).", "search for the weakest cut, on the learned potential PET-MAD, 2 runs (130 to 260 atoms): 278 to 316 s each on 16 vCPUs (AMD EPYC, Intel Xeon).", "r²SCAN relaxation and single point of the cleaved cell, in our DFT code, 3 runs (60 to 130 atoms): 304 to 380 s each on 16 vCPUs (AMD EPYC, Intel Xeon).", "search for the weakest cut, by annealing on broken bonds and then on the learned potential PET-MAD, 2 runs (130 to 260 atoms): 880 to 1,184 s each on 16 vCPUs (AMD EPYC).", "r²SCAN relaxation and single point of the cleaved cell, in our DFT code (130 atoms): 19 s on one H100.", "HSE06 relaxation of the bulk, in our DFT code (10 atoms): 154 s on 16 vCPUs (AMD EPYC).", "HSE06 single points of the bicrystal and the perfect crystal, in our DFT code (130 atoms): 73 s on one H100.", "HSE06 single point of the cleaved cell, in our DFT code (130 atoms): 85 s on one H100.", "PBEsol relaxation of the bulk, in our DFT code (10 atoms): 39 s on 16 vCPUs (AMD EPYC).", "PBEsol single points of the bicrystal and the perfect crystal, in our DFT code (130 atoms): 347 s on 16 vCPUs (Intel Xeon).", "PBEsol single point of the cleaved cell, in our DFT code (130 atoms): 14 s on one H100.", "search for the perfect crystal's weakest flat cut, on the learned potential PET-MAD (60 atoms): 185 s on 8 vCPUs (AMD EPYC)."]}